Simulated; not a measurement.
{"formula": "Cd3PI2Br", "space_group": "Pm", "property": "spin–orbit splittings at the band edges", "method": {"name": "r²SCAN with spin–orbit coupling", "program": "dft", "known_error": "In our tests on 11 semiconductors with no atom heavier than tellurium, r²SCAN's split-off energies were typically 5% under the measured ones (in Carrier and Wei, arXiv:cond-mat/0403409), while its gaps are usually too narrow, and its spin splittings have had only one test against measurement (Sakano et al., arXiv:1205.3005)."}, "notes": ["The bands, and so the gap, were made self-consistent with spin–orbit coupling, with no atom moved.", "The remaining notes are on the crystal's structure and ground state.", "The gap in r²SCAN+rVV10 is typically 20 to 30% too narrow, by our tests."], "structure": {"cell": {"a": 7.127, "b": 4.41, "c": 7.592, "beta": 90.94}, "sites": [["Cd", "1a", 0, 0, 0], ["Cd", "1a", 0.4608, 0, 0.7373], ["Cd", "1b", 0.017, 0.5, 0.5807], ["P", "1a", 0.1155, 0, 0.6958], ["I", "1a", 0.6182, 0, 0.0803], ["I", "1b", 0.1465, 0.5, 0.2116], ["Br", "1b", 0.6207, 0.5, 0.5719]], "relaxed_in": "r²SCAN+rVV10", "starting_structure": "a calculated one, made by putting other elements into a structure from the Materials Project or the Crystallography Open Database and relaxing it with the learned potential PET-OMat"}, "values": {"r²SCAN_gap_without_the_coupling_eV": 1.73, "r²SCAN_gap_with_the_coupling_eV": 1.69, "valence_top_at": "Γ", "conduction_bottom_at": "Γ", "valence_spin_splitting_meV": 0, "valence_spin_splitting_coefficient_α_eV_Å": 0.09, "conduction_spin_splitting_meV": 0, "conduction_spin_splitting_coefficient_α_eV_Å": 0.25}, "ground_state": {"method": "r²SCAN+rVV10", "program": "dft", "energy_above_hull_meV_per_atom": 32, "magnetic_order": "none"}, "notes_on_the_results": {"notes": ["Without the coupling, neither edge is a threefold level that lies clear of the other bands, so no split-off energy is given.", "Spins at the valence edge: the band's two branches lie within 1 meV of each other. Near Γ they part by 2αk, with a linear coefficient α of 0.09 eV Å along [0 1 0] and next to nothing across it. The spins keep mostly to one axis, along [2 0 1]. Their component along it makes up 99% of their squared length, with each direction of k weighted by its splitting squared. Rashba's pattern makes up 55% of the spins' squared length, with the same weights.", "Spins at the conduction edge: the band's two branches lie within 1 meV of each other. Near Γ they part by 2αk, with a linear coefficient α of 0.25 eV Å along [1 0 −1], 0.16 along [0 1 0], and next to nothing at right angles to both. The spins circle round the point at right angles to k, in Rashba's pattern. Their component along any one axis makes up at most 70% of their squared length, with each direction of k weighted by its splitting squared. Rashba's pattern makes up 92% of the spins' squared length, with the same weights."]}, "run_times": {"this_property": ["r²SCAN single point, 2 runs (7 atoms): 9 s (48 k-points) and 25 s (168 k-points) on 4 vCPUs (Intel Xeon).", "r²SCAN single point with band energies, 2 runs (7 atoms, 48 k-points): 19 s (bands at 11 k-points) and 36 s (bands at 94 k-points) on 4 vCPUs (Intel Xeon).", "r²SCAN+SOC single point with band energies (7 atoms, 48 k-points, with a search for the band edges over many further k-points): 50 s on 16 vCPUs (Intel Xeon).", "Together these used 19 vCPU-minutes."]}}